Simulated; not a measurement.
{"formula": "RuP4", "space_group": "P-1", "property": "the paramagnet's gap, local moments and mass enhancement, from its d electrons' repulsion", "method": {"name": "DFT+DMFT, starting from the crystal as relaxed in r²SCAN", "program": "w2dynamics 1.1.5; Quantum ESPRESSO 7.5; TRIQS 4.0.2", "settings": {"double_counting": "fixed", "bands": "pbesol", "kelvin": 600, "anion_u": true}, "run_in": "PBEsol+DMFT at 600 K with a fixed double counting", "by_quantity": ["band gap: PBEsol+DMFT at 600 K with a fixed double counting, paramagnetic"], "in_general": "Dynamical mean-field theory solves open d shells' density–density repulsion by quantum Monte Carlo, without magnetic order, spin–orbit coupling or correlations between atoms. It starts from DFT, with a fixed U lowering anions' p levels. U is from linear response (±0.5 eV), and J 70% of the atom's. Gaps are mostly within 1 eV of measurement (Fe₂O₃'s is nearly doubled), γ within about threefold. Some Mott insulators stay metallic. This calculation starts from PBEsol's bands. In our tests its gaps on r²SCAN's and PBEsol's bands differed by up to about 0.8 eV, either way. On r²SCAN's its γ was lower in 9 of 10 metals, typically by 15%, and so further below measurement in 8. On r²SCAN's bands over a third of the high-spin oxides of Mn, Fe and Co didn't settle, and so got no values. On PBEsol's, the fluoride MnF₂'s gap is 2 to 4 eV too narrow. Quantum ESPRESSO gives the bands and U. TRIQS gives the orbitals and lattice sums, and w2dynamics the Monte Carlo, which TRIQS repeats. Our own scripts run the loop, fit the self-energy, and derive gaps, masses and γ.", "caveats": ["A broad band may give none, though it holds many states. The gap is found from a self-energy that is continued from imaginary frequencies, so gaps that differ by under about 0.4 eV may differ only by noise.", "Hund's coupling, the double counting and the use of a U on anions were chosen here to suit measured gaps, masses and heat capacities, perhaps including this crystal's."]}, "structure": {"cell": {"a": 4.732, "b": 7.17, "c": 7.548, "alpha": 111.1, "beta": 90.37, "gamma": 100.52}, "sites": [["Ru", "1a", 0, 0, 0], ["Ru", "2i", 0.0587, 0.6265, 0.3291], ["P", "2i", 0.1787, 0.1616, 0.7849], ["P", "2i", 0.2059, 0.7042, 0.8759], ["P", "2i", 0.273, 0.4272, 0.4508], ["P", "2i", 0.3409, 0.914, 0.5625], ["P", "2i", 0.3912, 0.1691, 0.2316], ["P", "2i", 0.4016, 0.6317, 0.0993]], "relaxed_in": "r²SCAN", "starting_structure": "a measured one from the Crystallography Open Database"}, "values": {"paramagnet's_state_by_DMFT_(insulator_semimetal_bad_metal_damped_metal_or_Fermi_liquid)": "insulator", "paramagnet's_gap_by_DMFT_in_eV": 1.3, "magnetic_ions'_share_of_the_states_at_the_poorer_edge_of_the_gap_by_DMFT_taken_as_0_if_there_is_no_gap_or_a_wide_band_sets_it_in_%": 0, "mass_enhancement_by_DMFT": null, "electronic_heat_capacity_coefficient_γ_by_DMFT_per_formula_unit_in_mJ/(mol_K²)": null, "paramagnet's_largest_lasting_local_moment_along_one_axis_by_DMFT_in_μB": 0.0, "largest_instantaneous_local_moment_along_one_axis_by_DMFT_in_μB": 1.34}, "notes_on_the_results": {"notes": ["DFT+DMFT of the paramagnet at 600 K, by w2dynamics and TRIQS on Quantum ESPRESSO's PBEsol bands without spin. The p levels are lowered by a fixed U, from linear response in other compounds: 2 eV on P. The d shells have U from linear response and J at 70% of the free atom's: 4.9 and 0.62 eV for Ru1; 4.8 and 0.62 eV for Ru2. The double counting is fixed at the bands' own d counts, which holds the shells near those, in place of the density's feedback.", "The paramagnet is an insulator, with a gap of 1.3 eV, where the bands have a gap of 1.2 eV. In their nearest 0.5 eV, the main bodies of states are 12% Ru1 d and 40% Ru2 d on the filled side and 12% Ru1 d and 20% Ru2 d on the empty one.", "Ru1's d shell holds 7.63 electrons with its share of the bonds (7.58 in the bands), and that number fluctuates by ±0.95. Electrons in each orbital, lowest level first: t₂g 1.75; t₂g 1.77; t₂g 1.79; eg 1.19; eg 1.13.", "Ru1's moment is 1.34 μB at any instant, as a root mean square along one axis, and 0.00 μB of that lasts rather than being screened. Its d states peak at about −1.8 and +1.1 eV from the middle of the gap.", "Ru2's d shell holds 7.64 electrons with its share of the bonds (7.58 in the bands), and that number fluctuates by ±0.95. Electrons in each orbital, lowest level first: t₂g 1.74; t₂g 1.77; t₂g 1.80; eg 1.18; eg 1.14.", "Ru2's moment is 1.34 μB at any instant, as a root mean square along one axis, and 0.03 μB of that lasts rather than being screened. Its d states peak at about −1.8 and +1.2 eV from the middle of the gap. Peaks that lie over 1 eV away are rough, and may merge. A broad band may give none, though it holds many states. The gap is found from a self-energy that is continued from imaginary frequencies, so gaps that differ by under about 0.4 eV may differ only by noise."]}, "run_times": {"this_calculation": ["Quantum ESPRESSO, DFPT@PBEsol linear-response Hubbard U with its ground state (15 atoms, 2 perturbed atoms, coarse k- and q-meshes): 8.7 min on 16 vCPUs (AMD EPYC)."]}}